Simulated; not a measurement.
{"step": "Al(CH3)2Cl* → Al(CH3)Cl* + CH3*", "face": "RuAl(100)", "about": "Part of a network of reactions for the thermal atomic layer deposition of RuAl on itself. The slab was cut from the crystal at rev-vdW-DF2's lattice (a = 2.993 Å), and is 8.8 Å thick, with its lowest 57% of atoms held and Al outermost. In rev-vdW-DF2 it had the lowest surface energy of 8 endings of 5 low-index faces that aren't polar, each in its smallest cell, at chemical potentials midway between those of the film's equilibria with its two neighbouring solids. In rev-vdW-DF2's tests of this slab with Cl, CO and an adatom, a finer k-mesh than the energies' moved an energy of adsorption by up to 0.02 eV (0.9%), a wider cell (where the site was the same) by 0.02 eV (0.9%), and more held layers by 0.02 eV (1.2%), where the percentages are of those energies' mean size.", "method": "Plane-wave PAW DFT in our DFT code. rev-vdW-DF2 made the structures and vibrations, from starts that learned potentials proposed, and r²SCAN+rVV10, optB88-vdW and RPBE are single points on those structures. optB88-vdW is close kin to rev-vdW-DF2, so their agreement shows little, and RPBE has no dispersion, so it binds large fragments too weakly. A star marks what is adsorbed. Each fragment is alone in its cell on a clean face, where a film that grows is crowded and rough. Energies are electronic, with no zero-point energy unless they say so. The slab is Al48Ru36, with its lowest 48 atoms held, in a cell of 1.07 nm² by 27.5 Å, with a dipole correction. Its k-mesh is 2×2 shifted for structures and 3×3 for energies, which are extrapolated from a Gaussian smearing of 0.2 eV. Each energy had a search for lower electronic states. rev-vdW-DF2's also tested for a magnet, and the other methods have spin only where it found one. Wavenumbers are with the slab held still, so by the reduced mass the stretch of a bond to one of its atoms is too low, by up to about half where that atom is much the lighter. Reactants and products are each at their lowest found, and apart, from runs that aren't among those timed here. For a metal complex that any cycle doses, a whole silane, H2, O2, O3 and N2O, that is only among the forms in which it lands from the gas. Free molecules and solids were relaxed in rev-vdW-DF2 too, in cells and meshes of their own, and each method has one cutoff for them and the slab. Atoms count as bonded within 1.22 times the sum of their covalent radii plus 0.1 Å, and hollows of different stacking aren't told apart.", "search": "The learned potential PET-MAD began 18 scans and 40 guesses with the bonds half made, and refined the lowest, which it also tried at 24 other places. Another learned potential climbed from 32 copies of the lowest tops. DFT tried 3 of the lowest paths, and a lower one may exist. Moves between sites and conformers are taken to be faster than the step. One calculator jumped between all these structures, which is the likely cause of any warning on its trajectory's energy.", "known_errors": ["Against 15 barriers of small molecules on Ru, Rh, Ir and NiAl, derived from measurements (three are those of functionals that match molecular beams, one of them RPBE), the mean absolute error was 0.41 eV (46% of the mean size) in rev-vdW-DF2, 0.50 (55%) in r²SCAN+rVV10, 0.35 (39%) in optB88-vdW and 0.16 (18%) in RPBE. On average rev-vdW-DF2 put the 7 from the gas 0.56 eV (77%) too low, the 5 splittings on the surface 0.29 eV (31%) too low and the 3 recombinations 0.28 eV (22%) too high. In rev-vdW-DF2, 29 differences between them of over 0.2 eV (0.87 on average) were 58% off, and 86% had the right sign. So rev-vdW-DF2 missed our pass mark (0.2 eV and 25%, with differences under 50% off and 85% right in sign). RPBE met it. Trends between faces are barely tested. No measured case had a halogen, a precursor or a large ligand, or was on Mo or a silicide.", "In all 26 whole reactions that were checked against tabulated enthalpies (of metal halides, carbonyls and RuO₄), all four methods put the way from the gaseous precursor to the film too far uphill, by a mean 1.6 to 1.9 eV a molecule (47% to 57% of the mean size). Their spread doesn't show this error, and how it's shared among the steps is unknown.", "A random 162 steps were searched again on PET-MAD alone, about three times as hard and from another seed. In rev-vdW-DF2 its top was over 0.1 eV lower (about 14% of a typical barrier) in 24, and that much higher in 11. Only 10 of the lower ones were converged saddles that lead to the products, and those were at most 0.5 eV lower.", "As a test of the program alone, VASP made r²SCAN+rVV10 single points on the same structures for 1099 steps of smaller fragments without spin. Its barriers differed from our DFT code's by a mean 0.004 eV (0.6% of their mean size), and by at most 0.03."], "outcome": "The top is a saddle that was converged on DFT's forces, with a negative curvature along its mode. DFT relaxations from its two sides gave the structures before and after it. Those could stop at 0.05 eV/Å, so either may be a shelf and no true minimum.", "top_above_the_reactants_eV": {"rev-vdW-DF2": 0.88, "r²SCAN+rVV10": 1.2, "optB88-vdW": 0.81, "RPBE": 0.79, "range": "0.41 eV, 45% of their mean size (0.39 eV without RPBE)"}, "top_above_the_free_molecule_eV": {"rev-vdW-DF2": -0.9, "r²SCAN+rVV10": -0.75, "optB88-vdW": -0.98, "RPBE": -0.1, "range": "0.88 eV, 129% of their mean size (0.23 eV without RPBE)", "signs": "agree"}, "reaction_energy_eV": {"rev-vdW-DF2": 0.43, "r²SCAN+rVV10": 0.64, "optB88-vdW": 0.36, "RPBE": 0.23, "range": "0.41 eV, 99% of their mean size (0.28 eV without RPBE)", "signs": "agree"}, "rates": {"about": "By transition-state theory, at kT/h over the highest in free energy of the top and the two sides, with no tunnelling, diffusion or count of equivalent paths. Where two fragments meet, a constant is per site, and is to be multiplied by both coverages. The adsorbate's atoms vibrate harmonically on a rigid slab, with imaginary modes and those under 50 cm⁻¹ raised to that, which understates the entropy of what is loosely bound.", "°C": [200, 300, 400], "forward": {"rev-vdW-DF2_zero_point_change_to_the_top_eV": -0.02, "rev-vdW-DF2_prefactor_over_the_top_at_300_°C_per_s": "1.3e+13", "log10_rate_constant_per_s": {"rev-vdW-DF2": [3.9, 5.6, 6.7], "r²SCAN+rVV10": [0.5, 2.7, 4.3], "optB88-vdW": [4.7, 6.2, 7.2], "RPBE": [4.9, 6.4, 7.4], "range": [4.4, 3.7, 3.1], "range_without_RPBE": [4.2, 3.5, 2.9]}}, "backward": {"rev-vdW-DF2_zero_point_change_to_the_top_eV": 0.01, "rev-vdW-DF2_prefactor_over_the_top_at_300_°C_per_s": "5.8e+11", "log10_rate_constant_per_s": {"rev-vdW-DF2": [6.9, 7.7, 8.3], "r²SCAN+rVV10": [5.7, 6.8, 7.5], "optB88-vdW": [6.9, 7.7, 8.3], "RPBE": [5.8, 6.8, 7.6], "range": [1.2, 0.9, 0.8], "range_without_RPBE": [1.2, 0.9, 0.8]}}, "from_the_gas": {"about": "Of an ideal gas that is trapped at every collision, and then either leaves or takes this step, on 15 sites a nm².", "collisions_per_site_and_s_at_10_Pa": [8400.0, 7600.0, 7000.0], "log10_chance_per_collision": {"rev-vdW-DF2": [0.0, 0.0, 0.0], "r²SCAN+rVV10": [0.0, -0.1, -0.4], "optB88-vdW": [0.0, 0.0, 0.0], "RPBE": [-5.0, -5.0, -5.0], "range": [5.0, 5.0, 5.0], "range_without_RPBE": [0.0, 0.1, 0.4]}}}, "in_rev-vdW-DF2": {"apart": {"Al(CH3)2Cl*": "Al to 4 Al and 1 Ru; C to 1 Al; Cl to 1 Al", "Al(CH3)Cl*": "Al to 4 Al and 1 Ru; Cl to 1 Al", "CH3*": "C to 1 Al"}, "along_the_path": {"before": {"eV_against_the_top_on_the_structures_mesh": -0.88, "parting_Al1–C6_Å": 2.13, "bonded": "Al to 4 Al and 1 Ru; C to 1 Al; Cl to 1 Al"}, "top": {"eV_against_the_top_on_the_structures_mesh": 0.0, "parting_Al1–C6_Å": 3.41, "bonded": "Al to 3 Al; C to 1 Al; Cl to 1 Al"}, "after": {"eV_against_the_top_on_the_structures_mesh": -0.12, "parting_Al1–C6_Å": 3.81, "bonded": "Al to 1 Al; C to 1 Al; Cl to 1 Al"}}, "at_the_top": {"bonds_to_the_slab_Å": {"Al1–Al(s)": [2.48, 3.08, 3.12], "C6–Al(s)": [2.02], "Cl10–Al(s)": [2.42]}, "own_bonds_Å": {"Al1–C2": 1.98, "Al1–Cl10": 2.33}, "bader_charge_e": -1.5, "bader_charges_e": {"Al1": 0.9, "C2": -0.71, "C6": -0.71, "Cl10": -0.9}, "work_function_eV": {"clean": 3.36, "with_it": 4.01}, "largest_move_of_a_slab_atom_Å": 0.35, "wavenumbers_cm-1": "47i 71 77 90 105 117 142 159 168 205 226 314 447 601 614 618 624 647 1162 1163 1386 1394 1407 1411 2908 2930 2969 2997 3003 3030", "structure_Å": "Al1 0.00 0.00 2.15; C2 -0.27 -1.24 3.66; H3 -1.13 -0.95 4.28; H4 0.63 -1.22 4.29; H5 -0.42 -2.29 3.34; C6 -3.33 -0.73 2.31; H7 -3.03 0.11 2.95; H8 -4.42 -0.82 2.40; H9 -2.90 -1.65 2.76; Cl10 -1.07 2.03 2.56; Al(s) -1.20 2.01 0.14; Al(s) 1.43 0.32 0.14; Al(s) -0.35 -2.24 0.00; Al(s) -2.90 -0.56 0.34"}}, "run_times": ["a search for a fragment's poses with the learned potential PET-MAD (94 atoms): 673 s on 16 vCPUs (AMD EPYC).", "a search for a step's saddles with the learned potential PET-MAD (94 atoms): 2,066 s on 16 vCPUs (AMD EPYC).", "rev-vdW-DF2 search for a saddle and its ends in our DFT code, with the learned potential PET-MAD choosing the steps, 2 runs (94 atoms): 503 to 2,530 s each on 16 vCPUs (AMD EPYC).", "rev-vdW-DF2 relaxation of a slab in our DFT code (84 atoms): 28 s on 16 vCPUs (AMD EPYC).", "rev-vdW-DF2 single point on a slab in our DFT code, with a search for lower electronic states, 3 runs (84 to 94 atoms): 16 to 315 s each on 16 vCPUs (AMD EPYC).", "r²SCAN+rVV10 single point on a slab in our DFT code, with a search for lower electronic states, 2 runs (84 to 94 atoms): 105 to 371 s each on 16 vCPUs (AMD EPYC, Intel Xeon).", "optB88-vdW single point on a slab in our DFT code, with a search for lower electronic states, 2 runs (84 to 94 atoms): 30 to 85 s each on 16 vCPUs (AMD EPYC).", "RPBE single point on a slab in our DFT code, with a search for lower electronic states, 2 runs (84 to 94 atoms): 25 to 56 s each on 16 vCPUs (AMD EPYC).", "searches for saddles and their ends with a learned potential, and not DFT (94 atoms): 8 s on one shared H100.", "rev-vdW-DF2 force constants of an adsorbate by finite differences in our DFT code, 2 runs (94 atoms): 540 s each on 16 vCPUs (AMD EPYC)."]}